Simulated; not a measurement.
{"formula": "Au3InSn", "space_group": "P2_1/m", "property": "Mössbauer parameters", "of": {"nucleus": "197Au"}, "method": {"name": "r²SCAN", "program": "dft", "known_error": "Those of linear gold(I) were 11 to 38% too small, and those of square-planar gold(III) up to 1.9 mm/s off, most of all where the measured one is near zero."}, "notes": ["Spin–orbit coupling is left out, which can move the gradients at and beside Au, In and Sn. In our tests it moved some heavy elements' by next to nothing, and Bi's in Bi₂Se₃ by over half.", "The line was fitted to shifts from −1.47 to +2.45 mm/s, so one outside that range may be further off."], "structure": {"cell": {"a": 5.488, "b": 7.106, "c": 5.687, "beta": 105.86}, "sites": [["Au", "2e", 0.0222, 0.25, 0.2917], ["Au", "4f", 0.3066, 0.5508, 0.122], ["In", "2e", 0.5706, 0.25, 0.4144], ["Sn", "2e", 0.1648, 0.25, 0.7909]], "relaxed_in": "r²SCAN", "starting_structure": "a calculated one from the Alexandria database"}, "values": {"sites": {"Au1": {"isomer_shift_mm_per_s": null, "quadrupole_splitting_mm_per_s": 0.76, "Vzz_1e21_V_per_m2": 6.89, "asymmetry": 0.51, "Vzz_axis": "along b"}, "Au2": {"isomer_shift_mm_per_s": null, "quadrupole_splitting_mm_per_s": -1.07, "Vzz_1e21_V_per_m2": -9.81, "asymmetry": 0.41, "Vzz_axis": "towards a neighbouring Au"}}}, "ground_state": {"method": "r²SCAN", "program": "dft", "energy_above_hull_meV_per_atom": 65, "magnetic_order": "none"}, "notes_on_the_results": {"notes": ["The parameters are for atoms at rest. Velocities are for the γ ray of 77.3 keV. The splitting has the sign of eQVzz, for the ground level's tabulated quadrupole moment Q of +547 mb (Stone, IAEA, INDC(NDS)-0833, 2021). A site's number counts its element's sites in the structure's order.", "At Au1 the isomer shift comes out as +2.54 mm/s.", "At Au2 the isomer shift comes out as +2.36 mm/s.", "By Löwdin's projections in the DFT code, Au1's d orbitals hold 9.70 electrons, and dxy + dx²−y² − (dxz + dyz)/2 − dz² is −0.11, with z along the axis of Vzz; Au2's d orbitals hold 9.68 electrons, and dxy + dx²−y² − (dxz + dyz)/2 − dz² is +0.03, with z along the axis of Vzz. These counts move charge from anions to cations, so they compare only between sites with like neighbours, and to about 0.03 electron. A positive imbalance makes Vzz more positive, but uneven p orbitals, which aren't counted, often outweigh it.", "The isomer shift is against a source in Pt, from the density at the nucleus by a straight line that is fitted to the measured shifts of 12 sites. It misses those by nearly a fifth of their range, so the shift isn't given as a value.", "The remaining notes are on the crystal's structure and ground state.", "Another structure of this formula, one from Alexandria in space group Pmmn, lies 37 meV per atom below the crystal."]}, "run_times": {"this_property": ["r²SCAN single point with electric field gradients (10 atoms, 1,872 k-points): 80 s on 16 vCPUs (Intel Xeon).", "r²SCAN single point with electric field gradients on a coarser k-mesh as a check (10 atoms, 882 k-points): 2.0 min on 4 vCPUs (Intel Xeon).", "r²SCAN single point (10 atoms, 432 k-points): 32 s on 16 vCPUs (Intel Xeon).", "Together these used 38 vCPU-minutes."]}}